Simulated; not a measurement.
{"material": "amorphous Ge₂₅Sb₂₁Se₅₄", "family": "infrared chalcogenide glasses", "design": {"base": "Se", "second": "Sb", "second_percent": 21, "third": "Ge", "third_percent": 25, "fourth": null, "fourth_percent": 0}, "nominal_atomic_percent": {"Ge": 25.0, "Sb": 21.0, "Se": 54.0}, "method": "One cell of this glass, which learned potentials quenched from the melt and DFT then relaxed. One cell's values scatter about the glass's. The melts were cooled under a load, which was chosen to bring six trial glasses near their measured densities. So fast a quench leaves more disorder than a real glass has, and the composition may really crystallise or unmix. VASP then calculated the cells in r²SCAN+rVV10 at one k-point, without spin. A cell counts as relaxed if no force is over 0.15 eV/Å. A learned potential proposes how the ions follow a strain or a field, and directions in which it slides are pinned. That can leave one cell's modulus a fifth too high. The moduli are Voigt's averages, an upper bound. Neighbours are counted within 0.4 Å of the sum of their covalent radii but not across four-membered rings, and their means are over the atoms. The mean bond length averages each kind of bond's median. The formation energy is from the elements' crystals and molecules, whose runs had their own cutoff and k-meshes, with no correction. The electrons' responses are plain r²SCAN's. The spectrum is of independent electrons on a finer mesh, with the empty bands raised by HSE06's shift. Tauc's line is fitted where α is 100,000 to 400,000 per cm. The index is at 1550 nm, from that spectrum alone. The index leaves out the defects' absorption, below the Tauc gap or under 0.25 eV in r²SCAN. A nearly gapless cell's index can be a fifth from the others'.", "check_against_measurements": {"summary": "Against measurements on chalcogenide films and glasses, this method's mean error, and its root-mean-square error in a change, were: density 3% low and 4% (32 cases, and 1 with no value); Young's modulus 14% low and 20% (32 cases); index 7% high and 11% (18 cases); dielectric constant κ 4% high and 24% (8 cases, and 2 with no value); Tauc gap 22% low and 29% (27 cases). Over amorphous materials of all sorts, they were 1% high and 2% for 50 bond lengths, and 1% high and 13% for 53 coordination numbers. Between like materials the Tauc gap did no better than predicting no change. There were too few cases to judge dielectric constant κ. No formation energy or thermal conductivity was compared.", "properties": {"density": {"bar": "met", "least_change_taken_as_resolved": "10%"}, "Young's modulus": {"bar": "missed, with an error in a change of 20%, against a bar of 13% and 44% for predicting no change", "least_change_taken_as_resolved": "22%"}, "refractive index": {"bar": "missed, with an error in a change of 11%, against a bar of 3.5% and 22% for predicting no change", "least_change_taken_as_resolved": "13%"}, "mean bond length": {"bar": "missed, with an error in a change of 2.7% among films, against a bar of 2% and 22% for predicting no change", "least_change_taken_as_resolved": "4%"}, "mean coordination number": {"bar": "missed, with an error in a change of 13% (15% among films), against a bar of 10% and 69% for predicting no change", "least_change_taken_as_resolved": "17%"}}, "failed": {"Tauc gap, between like materials": "an error in a change of 29%, against a bar of 9% and 24% for predicting no change"}}, "atoms_in_the_cell": {"Ge": 26, "Sb": 22, "Se": 56}, "density_g_per_cm3": 4.818, "youngs_modulus_gpa": 17.363, "mean_coordination": 2.788, "mean_bond_length_angstrom": 2.53, "formation_energy_ev_per_atom": -0.155, "static_dielectric_constant": 17.964, "refractive_index": 3.186, "tauc_gap_ev": 1.197, "bulk_modulus_gpa": 16.997, "shear_modulus_gpa": 6.528, "electronic_dielectric_constant": 9.418, "hse06_gap_between_levels_at_gamma_ev": 1.186, "failures": [], "structure_from_the_learned_potential": {"cubic_cell_side_angstrom": 14.411, "positions_angstrom": {"Ge": [[10.995, 13.923, 11.619], [11.315, 0.922, 13.701], [7.484, 10.026, 12.294], [2.059, 5.36, 2.692], [2.537, 0.759, 13.007], [12.218, 1.488, 6.242], [6.313, 4.674, 10.244], [14.231, 7.344, 8.604], [7.332, 13.108, 1.339], [4.172, 14.137, 0.173], [3.904, 3.274, 11.903], [10.53, 2.832, 3.299], [12.508, 4.547, 8.339], [3.715, 12.978, 8.018], [7.737, 3.153, 7.269], [5.053, 10.07, 11.474], [7.295, 11.104, 3.753], [0.661, 14.378, 7.167], [11.76, 10.67, 13.03], [2.97, 12.725, 4.388], [2.579, 12.436, 0.975], [9.814, 1.642, 8.917], [9.055, 0.427, 1.5], [7.224, 7.518, 3.087], [11.617, 4.757, 0.435], [13.999, 4.857, 5.244]], "Sb": [[13.313, 12.985, 3.92], [4.038, 3.982, 7.266], [10.063, 9.413, 5.937], [12.357, 12.737, 9.609], [7.249, 3.759, 1.728], [0.455, 14.091, 10.124], [0.519, 5.131, 11.206], [1.483, 11.204, 13.272], [0.885, 8.391, 4.849], [0.251, 13.797, 12.973], [9.475, 8.813, 9.755], [11.554, 6.731, 11.933], [12.903, 7.146, 2.079], [6.555, 10.924, 8.128], [4.428, 8.217, 0.602], [5.622, 5.092, 3.726], [1.997, 11.662, 9.65], [12.906, 1.788, 2.346], [6.706, 5.537, 13.873], [11.606, 9.766, 1.948], [2.742, 0.942, 3.541], [7.601, 5.395, 5.759]], "Se": [[9.002, 0.541, 10.824], [6.218, 13.323, 13.671], [14.099, 4.235, 2.804], [9.453, 4.859, 2.623], [5.926, 9.245, 4.186], [3.814, 8.319, 12.5], [4.193, 5.656, 0.341], [9.96, 12.228, 12.92], [0.704, 5.111, 8.419], [0.844, 12.349, 5.6], [4.714, 1.311, 1.878], [3.413, 1.206, 10.821], [13.054, 2.497, 14.187], [0.283, 7.712, 10.885], [0.043, 1.787, 5.571], [11.107, 3.497, 5.532], [1.138, 14.229, 1.734], [4.626, 9.49, 9.194], [13.456, 6.161, 13.618], [1.075, 7.552, 1.861], [5.828, 2.625, 8.699], [2.859, 10.952, 2.779], [3.823, 5.171, 10.555], [5.817, 13.289, 9.021], [0.816, 9.084, 7.417], [9.61, 8.111, 3.729], [10.577, 8.747, 13.649], [8.275, 8.253, 7.495], [12.936, 7.229, 4.785], [8.307, 11.194, 10.094], [6.206, 3.079, 12.418], [8.797, 11.644, 5.511], [12.762, 10.492, 4.257], [9.215, 2.025, 14.174], [11.448, 13.764, 5.591], [8.434, 11.055, 1.648], [6.105, 13.138, 3.384], [9.31, 3.949, 8.991], [12.177, 1.365, 8.652], [12.817, 10.503, 10.935], [13.319, 11.134, 0.384], [7.083, 8.142, 0.625], [11.302, 13.942, 1.312], [8.637, 0.936, 6.998], [2.989, 0.646, 7.128], [2.345, 3.05, 13.692], [2.021, 5.999, 5.172], [4.803, 2.848, 5.047], [3.583, 12.122, 11.708], [4.205, 11.59, 6.091], [12.479, 4.242, 10.841], [7.623, 7.767, 11.176], [8.77, 1.271, 3.662], [11.945, 7.009, 8.193], [9.866, 5.152, 13.11], [5.609, 6.078, 7.324]]}}, "structure_relaxed_by_dft": {"cubic_cell_side_angstrom": 14.578, "positions_angstrom": {"Ge": [[11.108, 14.016, 11.787], [11.325, 0.912, 13.841], [7.401, 9.929, 12.677], [1.782, 5.278, 2.379], [2.698, 0.762, 13.208], [12.444, 1.566, 6.181], [6.2, 4.912, 10.122], [14.38, 7.172, 8.553], [7.386, 13.162, 1.457], [4.177, 14.231, 0.303], [3.999, 3.345, 11.995], [10.604, 2.839, 3.3], [12.452, 4.543, 8.362], [3.805, 13.088, 8.123], [7.82, 3.18, 7.244], [4.95, 10.051, 11.743], [7.526, 11.198, 3.957], [0.629, 0.017, 7.276], [11.946, 10.811, 13.385], [3.155, 13.013, 4.506], [2.444, 12.719, 1.12], [9.969, 1.616, 8.901], [9.044, 0.408, 1.475], [7.591, 7.868, 2.761], [11.8, 4.974, 0.526], [14.234, 4.829, 5.29]], "Sb": [[13.659, 13.012, 3.831], [4.145, 3.746, 7.038], [10.329, 9.686, 6.402], [12.599, 12.821, 9.881], [7.339, 4.082, 1.658], [0.538, 14.181, 10.289], [0.265, 5.045, 11.322], [1.3, 11.441, 13.61], [1.064, 8.235, 4.836], [0.326, 14.096, 13.135], [9.556, 9.033, 9.955], [11.675, 6.878, 12.144], [12.91, 7.326, 2.224], [6.633, 11.017, 8.274], [4.008, 8.238, 0.49], [5.908, 5.708, 3.527], [2.112, 11.752, 9.773], [12.956, 1.78, 2.334], [6.73, 5.815, 13.923], [11.682, 9.927, 2.434], [3.144, 1.172, 3.777], [7.648, 5.573, 5.808]], "Se": [[9.179, 0.439, 10.797], [6.162, 13.208, 13.999], [13.971, 4.325, 2.761], [9.671, 4.927, 2.539], [6.244, 9.241, 4.271], [3.318, 8.498, 12.601], [4.264, 5.647, 0.317], [10.071, 12.27, 13.046], [0.498, 4.903, 8.348], [0.946, 12.656, 5.641], [4.935, 1.279, 1.895], [3.774, 1.149, 11.099], [13.027, 2.53, 14.382], [0.196, 7.6, 10.848], [0.156, 1.91, 5.706], [11.272, 3.559, 5.518], [1.249, 0.057, 1.956], [4.715, 9.56, 9.403], [13.715, 6.188, 13.669], [0.896, 7.619, 1.795], [5.906, 2.698, 8.73], [2.879, 11.232, 2.892], [3.704, 5.135, 10.52], [5.913, 13.423, 9.086], [1.1, 8.755, 7.432], [9.97, 8.404, 4.141], [10.825, 8.833, 13.98], [8.463, 8.34, 7.69], [13.192, 7.258, 4.871], [8.385, 11.367, 10.169], [6.35, 3.442, 12.456], [8.952, 11.821, 5.763], [13.02, 10.617, 4.576], [9.182, 1.947, 14.244], [11.692, 14.099, 5.282], [8.659, 11.2, 1.813], [6.276, 13.226, 3.557], [9.356, 3.908, 9.05], [12.33, 1.295, 8.607], [13.125, 10.66, 11.33], [13.469, 11.371, 0.573], [6.559, 8.723, 0.333], [11.317, 14.127, 1.298], [8.73, 0.947, 7.01], [3.005, 0.601, 7.318], [2.487, 3.079, 13.821], [2.105, 5.779, 4.921], [5.274, 2.507, 5.084], [3.612, 12.2, 11.865], [4.251, 11.691, 6.195], [12.371, 4.316, 10.902], [7.772, 7.815, 11.375], [8.779, 1.352, 3.619], [12.068, 7.047, 8.141], [9.993, 5.422, 13.48], [5.494, 6.037, 7.196]]}}, "run_times": ["melt and quench on a learned NEP in LAMMPS, and an anneal on PET-MAD-S 1.6, 6 runs (96 to 104 atoms): 1,129 to 1,250 s each on 4 vCPUs (AMD EPYC).", "r²SCAN+rVV10 relaxation in VASP, 6 runs (96 to 104 atoms): 966 to 2,566 s each on 16 vCPUs (AMD EPYC, Intel Xeon).", "r²SCAN response to a field in VASP, 4 runs (96 to 104 atoms): 1,918 to 2,764 s each on 16 vCPUs (AMD EPYC, Intel Xeon).", "r²SCAN+rVV10 force constants in VASP, 4 runs (96 to 104 atoms): 573 to 796 s each on 16 vCPUs (AMD EPYC).", "r²SCAN+rVV10 elastic constants in VASP, 6 runs (96 to 104 atoms): 739 to 1,264 s each on 16 vCPUs (AMD EPYC, Intel Xeon).", "HSE06 levels in VASP, 4 runs (96 to 104 atoms): 164 to 186 s each on 16 vCPUs (AMD EPYC).", "r²SCAN optical spectrum in VASP, 4 runs (96 to 104 atoms): 365 to 887 s each on 16 vCPUs (AMD EPYC, Intel Xeon)."]}